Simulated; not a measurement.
{"formula": "Ta5Nb4Pd", "space_group": "P4/mmm", "property": "optical response and colour of a metal", "method": {"name": "r²SCAN", "program": "dft", "known_error": "In our tests on 21 metals, its reflectance near 633 nm missed the measured one by 4 percentage points in the median, but by 19 to 28 in copper, TiN and AuAl₂, and in an earlier test by 38 in VN."}, "notes": ["The spectrum is that of independent particles, without local fields or spin–orbit coupling. The free electrons' damping isn't calculated, but taken as 0.1 eV. The transitions between bands are smeared by 0.1 eV, and their lifetimes, which would smooth peaks and dips, are left out.", "A reflectance is a flat surface's at normal incidence, and the colour is that of its mirror reflection in daylight. They and ε are means over polarisations. The film is free-standing and has that mean ε, and the sunlight is AM1.5G. The sphere is far smaller than the wavelength, and a value for a range is a mean over photon energy.", "The lowest plasmon is taken as the first energy at which ε₁ rises through zero with an ε₂ under 2, or under 5 if that zero is sharp. The strongest peak of energy loss can lie far higher. Over 8 eV ε₁ often grazes zero, so the plasmon can be many eV wide, and another zero could have counted. Its energy hasn't been tested against measurement."], "structure": {"cell": {"a": 3.303, "c": 16.223}, "sites": [["Ta", "1a", 0, 0, 0], ["Ta", "2g", 0, 0, 0.2055], ["Ta", "2g", 0, 0, 0.4013], ["Nb", "2h", 0.5, 0.5, 0.101], ["Nb", "2h", 0.5, 0.5, 0.3051], ["Pd", "1d", 0.5, 0.5, 0.5]], "relaxed_in": "r²SCAN", "starting_structure": "a calculated one from the Alexandria database"}, "values": {"unscreened_plasma_energy_of_free_electrons_eV": 5.83, "least_unscreened_plasma_energy_over_polarisations_eV": 4.49, "polarisation_of_plasmon_and_onset": "across c", "lowest_plasmon_eV": 13.66, "interband_onset_eV": null, "reflectance_percent": {"450 nm": 49, "550 nm": 56, "633 nm": 61, "650 nm": 63}, "permittivity_at_633_nm": {"ε1": -7.4, "ε2": 18}, "interband_ε2": {"0.5 eV": 110, "0.75 eV": 64, "1 eV": 43, "1.25 eV": 37, "1.5 eV": 23, "2 eV": 18, "3 eV": 16, "5 eV": 18}, "plasmonic_quality_−ε1/ε2_at_633_nm": 0.41, "colour_CIELAB": {"L*": 80, "a*": 2, "b*": 7, "C*": 7}, "sunlight_absorbed_by_an_opaque_piece_percent": 32, "daylight_through_a_10_nm_film_percent": 26, "width_of_hyperbolic_range_eV": 0.0, "absorption_of_a_small_sphere_in_water_um2_per_um3": {"400 to 700 nm": 16, "700 to 1350 nm": 3.5}, "mean_interband_ε2_from_800_to_2500_nm": 51}, "ground_state": {"method": "r²SCAN", "program": "dft", "energy_above_hull_meV_per_atom": 47, "magnetic_order": "none"}, "notes_on_the_results": {"notes": ["The free electrons' plasma energy is 5.83 eV (6.4 across c and 4.5 along c). The plasmon is given for light polarised across c, where the crystal conducts best. That polarisation's ε₁ first rises through zero at 2.75 eV, but with an ε₂ of 15 that is too damped to count as a plasmon. The lowest zero that is sharp, or has little loss, is the plasmon at 13.66 eV.", "Up to 8 eV, the mean ε₂ of the transitions between bands has a local peak of 18 at 5.0 eV. For light polarised across c, the ε₂ of the transitions between bands is already over 1 at 0.3 eV, the lowest energy that is looked at, so no onset is given. A clear window, in which it stays under 1 just above the plasmon, is looked for only where the plasmon lies under 5 eV.", "The absorption of a small sphere of it in water has no strong, clear peak between 0.5 and 5 eV. The sphere's plasmon needs ε₁ near −3.5 and a small ε₂.", "From 3.23 eV to 3.36 eV, ε₁ is negative for one polarisation and positive for another. But to count as hyperbolic it has to be larger in size than ε₂ in both, and no such range is 0.05 eV wide. Within that stretch it comes nearest at 3.32 eV, where ε is −0.03 + 15i across c and 0.47 + 15i along c."]}, "run_times": {"this_property": ["r²SCAN single point with independent-particle optics (10 atoms, 324 k-points, 162-point k-mesh for the optics, 174 bands, k·p interpolation between the k-points): 91 s on 4 vCPUs (AMD EPYC)."]}}